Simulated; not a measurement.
{"formula": "BaO2", "space_group": "Cmce", "property": "band gap under pressure", "method": {"name": "r²SCAN, from cells of slightly less and more volume with the shape and atoms relaxed, at 0 K", "program": "dft", "known_error": "In our tests of r²SCAN on nine mostly stiff crystals without moments, the gap's dE/d ln V was on average 1.0 eV from the measured one and its dE/dP 7 meV per GPa, though a soft crystal's error per GPa can be many times that."}, "notes": ["The remaining notes are on the crystal's structure and ground state.", "The gap in r²SCAN is typically 20 to 30% too narrow, by our tests."], "caution": "Some of these results are doubtful; see the notes after them.", "structure": {"cell": {"a": 13.581, "b": 8.14, "c": 7.658}, "sites": [["Ba", "8d", 0.2299, 0, 0], ["Ba", "8f", 0, 0.1848, 0.3581], ["O", "16g", 0.1157, 0.0821, 0.7002], ["O", "16g", 0.1392, 0.239, 0.6113]], "relaxed_in": "r²SCAN", "starting_structure": "a calculated one from the Alexandria database"}, "values": {"gap_slope_with_pressure_meV_per_GPa": 23.7, "gap_slope_with_log_volume_eV": -1.24, "least_direct_gap_slope_with_log_volume_eV": -1.16, "hydrostatic_bulk_modulus_GPa": 52.2}, "measured": ["Measured on BaO2 (I4/mmm): bulk modulus 105 GPa."], "ground_state": {"method": "r²SCAN", "program": "dft", "energy_above_hull_meV_per_atom": 73, "band_gap_eV": 3.15, "magnetic_order": "none"}, "notes_on_the_results": {"notes": ["With 2% less and more volume (steps of 0.02 in ln V), and the shape and atoms relaxed, the pressure changes by +1.09 and −1.00 GPa, which is a bulk modulus of 52.2 GPa. Each 1% of volume changes a by 0.18%, b by 0.17% and c by 0.65%.", "The r²SCAN gap changes by +26 meV when squeezed and by −24 meV when stretched, so dE/d ln V is −1.24 eV and dE/dP is 23.7 meV per GPa.", "The least direct gap changes by +22 meV when squeezed and by −24 meV when stretched, so its dE/d ln V is −1.16 eV and its dE/dP is 22.3 meV per GPa.", "Its elastic constants didn't settle whether the structure is mechanically stable, and these results are for it with its symmetry kept.", "The remaining notes are on the crystal's structure and ground state.", "The crystal lies 73 meV per atom above another structure of this formula, a measured one (COD 9013413) in space group I4/mmm."]}, "run_times": {"this_property": ["r²SCAN relaxation in a fixed cell, 8 runs (24 atoms, 90 k-points): from 10 s (1 step) to 17 s (4 steps) on 16 vCPUs (AMD EPYC), summing to 1.9 min.", "r²SCAN single point with band energies, 3 runs (24 atoms, 3×3×3 k-mesh): from 9 s to 10 s (both of those: bands at 27 k-points) on 16 vCPUs (AMD EPYC), summing to 29 s.", "Together these used 39 vCPU-minutes."]}}